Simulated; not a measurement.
{"formula": "Ba4BiSbO", "space_group": "I4mm", "property": "relaxed structure and formation energy", "method": {"name": "r²SCAN+rVV10", "program": "dft", "known_error": "On compounds with a large volume per atom in our tests, it missed measured formation enthalpies by 0.06 eV per atom and volumes by 1.7% on average. Its competing phases and elements may have used one too. Put on one zero, their energies agreed within 0.13 meV per atom in nine of ten, but about one magnetic run in fifty ended in another state."}, "notes": ["A learned potential took the relaxation's first steps, and DFT finished it. No distortion of lower symmetry was looked for, except any that an order of spins or orbitals brings, so the crystal may be unstable against one.", "The values with spin–orbit coupling rest on a further run, with no atom moved. All the others leave it out.", "The hull is built from a list of measured and predicted phases of these elements, in the same method. Most of those were relaxed by a learned potential and then loosely by DFT, which in a few left the potential's cell as it was.", "Without spin–orbit coupling, which lowers free atoms of Tl, Pb, Bi and Po, the cohesive energy is too high.", "A label such as Ba1 counts that element's sites, in the structure's order.", "The formation energy is relative to bcc Ba, rhombohedral Bi, rhombohedral Sb and O₂ molecules.", "Our list of phases has no other structure of this formula, so none was compared.", "Its two gaps alone don't show whether spin–orbit coupling has inverted the bands.", "Without spin–orbit coupling, the gap in r²SCAN+rVV10 of a compound of Pb, Bi or Po can be far wider than the real one, as it is in PbTe and Bi₂Te₃.", "With spin–orbit coupling a gap in r²SCAN+rVV10 is usually too narrow, unless the bands are inverted, so it needn't be nearer the real one than the gap without."], "values": {"formation_energy_eV_per_atom": -1.774, "energy_above_hull_meV_per_atom": 0, "cohesive_energy_eV_per_atom": 4.22, "band_gap_eV": 0.89, "gap_is_direct": true, "least_direct_gap_eV": 0.89, "density_g_per_cm3": 5.8, "volume_Å3_per_atom": 36.64, "magnetic_order": "none", "formation_energy_with_spin_orbit_eV_per_atom": -1.768, "band_gap_with_spin_orbit_eV": 0.51, "least_direct_gap_with_spin_orbit_eV": 0.51, "dimensions_of_bonding": 3, "is_polar": true, "nearest_neighbours_Å": {"Ba–O": 2.64, "Ba–Sb": 3.42, "Ba–Bi": 3.69}, "neighbours": {"Ba1": "1 O at 2.67 Å, 1 Bi at 3.69 Å and 4 Sb at 3.74 Å", "Ba2": "1 Sb at 3.42 Å and 4 Bi at 3.79 Å", "Ba3": "2 O at 2.64 Å (164° apart), 2 Sb at 3.62 Å, 4 Ba at 3.70 Å and 2 Bi at 3.71 Å", "Bi": "9 Ba (1 at 3.69, 4 at 3.71 and 4 at 3.79 Å)", "Sb": "9 Ba (1 at 3.42, 4 at 3.62 and 4 at 3.74 Å)", "O": "5 Ba (4 at 2.64 and 1 at 2.67 Å) [OBa₅ square pyramid]"}, "lowest_mixture_of_other_formulas": [{"formula": "Ba4Bi2O", "space_group": "I4mm", "share_of_atoms": 0.5, "formation_energy_eV_per_atom": -1.729, "structure_is_from": "the Materials Project"}, {"formula": "Ba4Sb2O", "space_group": "I4mm", "share_of_atoms": 0.5, "formation_energy_eV_per_atom": -1.814, "structure_is_by_analogy": true}], "energy_above_that_mixture_meV_per_atom": -3}, "structure": {"cell": {"a": 5.237, "c": 18.701}, "sites": [["Ba", "2a", 0, 0, 0], ["Ba", "2a", 0, 0, 0.3462], ["Ba", "4b", 0, 0.5, 0.1625], ["Bi", "2a", 0, 0, 0.8028], ["Sb", "2a", 0, 0, 0.5291], ["O", "2a", 0, 0, 0.1426]], "relaxed_in": "r²SCAN+rVV10", "before_relaxation": {"source": "a calculated one, made by putting other elements into a structure from the Materials Project or the Crystallography Open Database and relaxing it with the learned potential PET-OMat", "space_group": "I4mm", "cell": {"a": 5.317, "c": 18.961}, "sites": [["Ba", "2a", 0, 0, 0], ["Ba", "2a", 0, 0, 0.3477], ["Ba", "4b", 0, 0.5, 0.1619], ["Bi", "2a", 0, 0, 0.8021], ["Sb", "2a", 0, 0, 0.5294], ["O", "2a", 0, 0, 0.1409]]}}, "notes_on_the_results": {"notes": ["The relaxed crystal is itself among the listed phases, one from OQMD.", "No moments survive from a start with parallel spins.", "The band gap is direct, at the zone-boundary point k = (0, 0, 1). Here k is in the reciprocal axes of the conventional cell."]}, "run_times": {"relaxation_and_ground_state": ["The learned potential PET-MAD, first guess at the structure, which DFT may not use (7 atoms): 9 s on 4 vCPUs (AMD EPYC).", "r²SCAN+rVV10 single point, 2 runs (7 atoms): 6 s (75 k-points) and 10 s (36 k-points, spin-polarised) on 4 vCPUs.", "r²SCAN+rVV10 relaxation, 2 runs (7 atoms): 12 s (64 k-points, 6 steps) and 17 s (147 k-points, 2 steps) on 4 vCPUs (Intel Xeon 6975P-C).", "r²SCAN+rVV10 single point with band energies (7 atoms, 100 k-points, bands at 55 k-points): 5 s on 16 vCPUs (AMD EPYC).", "r²SCAN+rVV10 single point with band energies, 3 runs (7 atoms, 100 k-points): from 8 s (bands at 3 k-points) to 14 s (bands at 4 k-points) on 4 vCPUs, summing to 31 s.", "r²SCAN+rVV10+SOC single point with band energies (7 atoms, 75 k-points, bands at 6 k-points): 17 s on 4 vCPUs (AMD EPYC).", "r²SCAN+rVV10+SOC single point with band energies (7 atoms, 75 k-points, with a search for the band edges over many further k-points): 11 s on 16 vCPUs (AMD EPYC).", "Together these used 11 vCPU-minutes."]}}